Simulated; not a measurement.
{"material": "amorphous P₀.₇Si₀.₃O₂.₃₅ on Si₃Ge", "family": "amorphous insulators on silicon, germanium and other cubic channels", "design": {"channel": "Si3Ge", "host": "P", "guest": "Si", "share": 0.3, "nitrogen": 0}, "what": "one periodic stack of amorphous P₀.₇Si₀.₃O₂.₃₅ and Si₃Ge(001), with two interfaces", "formula": "Ge24O103P26Si75", "method": "A stack is periodic, with two abrupt interfaces on Si₃Ge(001), and has no native oxide, interlayer, hydrogen or fixed charge. The insulator has just enough extra anions to take the electrons of the faces' cut bonds. The channel is an unstrained, ordered cell of eight atoms, and not a random alloy. The insulator was melted and quenched between the faces by the learned potential PET-MAD, with every mass set to 25 u, under restraints that keep the channel whole, its back bonds free of anions, the anions apart and the film unpolarised. Then r²SCAN relaxed it for up to about eight steps at one k-point, with the channel's inner planes held, and lined up the two sides by the potentials at their atoms. The insulator's edges are medians over 5 cells of the glass alone, which PET-MAD quenched and r²SCAN relaxed. They are from PBE0 with 1/ε∞ of exact exchange, in one snapshot of PET-MAD's zero-point and 300 K vibrations. The channel's edges are HSE06's at r²SCAN's lattice, with the valence edge raised as spin–orbit coupling raises r²SCAN's. The code is our DFT code, but for the channel's lattice and spin–orbit shift and the glass's ε∞, which are VASP's.", "check_against_measurements": {"summary": "This method failed its check, against internal photoemission from one group on 12 channels and photoemission from seven groups on silicon. Between channels, a change in the insulator's conduction edge over the channel's valence edge was 0.68 eV off (root mean square), where 0.5 was allowed and predicting no change gives 0.70. A change of insulator was 0.69 eV off for electrons, against 0.64, and 0.87 for holes, against 0.92. Without silica, both were about twice as far off as predicting no change. Against internal photoemission, the conduction edges of insulators other than silica lay 0.5 eV too low on silicon, on average, and 0.5 eV too high on germanium. Barriers for holes were 0.7 eV too high on average, and Al₂O₃'s and HfO₂'s on silicon 0.9 to 2.3 eV too high. Nine of the alloy channels weren't compared, SiGe among them. The channel's gap, which the barrier for electrons subtracts, is unchecked, as are the density, the permittivity and the bonds.", "properties": {}}, "caveats": ["The potential feels no long-range field, and it sets where the ions near the interface end up, and so the interface's dipole. Melting eight pairs again in r²SCAN moved their mean barriers by up to 0.7 eV, and the standard errors leave that out.", "A stack has a gap if r²SCAN gives it over 0.3 eV at its one k-point. The others are averaged in, and the mean is unsound if they are the majority.", "By our own rule, a cell is partly crystallised if its cations' strongest Bragg peak is over half a perfect crystal's. Glassy ones have 0.15 to 0.4 of it, and some lie between.", "The hybrid's gaps of these glasses can miss those of real films by about 2 eV either way. Silica's is 9.9 eV against a measured 8.9 (Afanas'ev and Stesmans, 2000)."], "this_stack": {"electron_barrier_ev": null, "hole_barrier_ev": null, "r2scan_gap_at_one_k_point_ev": 0.168}, "mean_of_all_stacks": {"electron_barrier_ev": null, "hole_barrier_ev": null, "percent_with_a_gap": 40.0}, "partly_crystallised": false, "strongest_bragg_peak_of_the_cations": 0.211, "mean_atom_of_the_channel_faces": {"bonds_to_insulator_anions": 2.312, "bonds_to_insulator_cations": 0.0, "bonds_along_the_face": 0.0, "share_with_under_four_bonds": 0.0}, "largest_force_left_ev_angstrom": 0.395, "quench_ps": 13.8, "structure_from_learned_potential": {"lattice_angstrom": [[10.99, 0.0, 0.0], [0.0, 10.99, 0.0], [0.0, 0.0, 37.044]], "sites_fractional": [["Si", 0.9833, 0.98, 0.3735], ["Si", 0.2586, 0.337, 0.3907], ["Si", 0.9584, 0.3894, 0.3904], ["Si", 0.2471, 0.7407, 0.3717], ["Si", 0.5377, 0.047, 0.3726], ["Si", 0.7378, 0.2478, 0.3659], ["Si", 0.4841, 0.4852, 0.3694], ["Si", 0.7877, 0.7743, 0.3705], ["Ge", 0.1126, 0.3728, 0.34], ["Si", 0.3765, 0.1412, 0.3384], ["Ge", 0.1254, 0.8744, 0.3358], ["Si", 0.3723, 0.6233, 0.3338], ["Ge", 0.62, 0.3781, 0.3308], ["Si", 0.8786, 0.1229, 0.3352], ["Ge", 0.6289, 0.8807, 0.3367], ["Si", 0.8888, 0.6238, 0.336], ["Si", 0.0016, 0.246, 0.2979], ["Ge", 0.2579, 0.006, 0.2994], ["Si", 0.0005, 0.7491, 0.2972], ["Ge", 0.2427, 0.4984, 0.2978], ["Si", 0.495, 0.247, 0.2962], ["Ge", 0.7524, 0.0012, 0.2964], ["Si", 0.5011, 0.7515, 0.2983], ["Ge", 0.7558, 0.5089, 0.2973], ["Si", 0.1236, 0.1264, 0.2596], ["Si", 0.3764, 0.3736, 0.2596], ["Si", 0.1236, 0.6264, 0.2596], ["Si", 0.3764, 0.8736, 0.2596], ["Si", 0.6236, 0.1264, 0.2596], ["Si", 0.8764, 0.3736, 0.2596], ["Si", 0.6236, 0.6264, 0.2596], ["Si", 0.8764, 0.8736, 0.2596], ["Si", 0.9986, 0.0014, 0.2233], ["Si", 0.2514, 0.2486, 0.2233], ["Si", 0.9986, 0.5014, 0.2233], ["Si", 0.2514, 0.7486, 0.2233], ["Si", 0.4986, 0.0014, 0.2233], ["Si", 0.7514, 0.2486, 0.2233], ["Si", 0.4986, 0.5014, 0.2233], ["Si", 0.7514, 0.7486, 0.2233], ["Ge", 0.1236, 0.3736, 0.1862], ["Si", 0.3764, 0.1264, 0.1862], ["Ge", 0.1236, 0.8736, 0.1862], ["Si", 0.3764, 0.6264, 0.1862], ["Ge", 0.6236, 0.3736, 0.1862], ["Si", 0.8764, 0.1264, 0.1862], ["Ge", 0.6236, 0.8736, 0.1862], ["Si", 0.8764, 0.6264, 0.1862], ["Si", 0.9986, 0.2486, 0.1483], ["Ge", 0.2514, 0.0014, 0.1483], ["Si", 0.9986, 0.7486, 0.1483], ["Ge", 0.2514, 0.5014, 0.1483], ["Si", 0.4986, 0.2486, 0.1483], ["Ge", 0.7514, 0.0014, 0.1483], ["Si", 0.4986, 0.7486, 0.1483], ["Ge", 0.7514, 0.5014, 0.1483], ["Si", 0.1236, 0.1264, 0.1113], ["Si", 0.3764, 0.3736, 0.1113], ["Si", 0.1236, 0.6264, 0.1113], ["Si", 0.3764, 0.8736, 0.1113], ["Si", 0.6236, 0.1264, 0.1113], ["Si", 0.8764, 0.3736, 0.1113], ["Si", 0.6236, 0.6264, 0.1113], ["Si", 0.8764, 0.8736, 0.1113], ["Si", 0.0048, 0.9984, 0.0738], ["Si", 0.2419, 0.2584, 0.0777], ["Si", 0.9961, 0.4993, 0.0752], ["Si", 0.2502, 0.7519, 0.0756], ["Si", 0.5028, 0.0029, 0.0753], ["Si", 0.7583, 0.2416, 0.0731], ["Si", 0.4978, 0.5026, 0.0746], ["Si", 0.7508, 0.7517, 0.0744], ["Ge", 0.121, 0.3786, 0.0378], ["Si", 0.3727, 0.1366, 0.0461], ["Ge", 0.1208, 0.8597, 0.0359], ["Si", 0.3749, 0.6352, 0.0385], ["Ge", 0.6196, 0.3621, 0.0399], ["Si", 0.893, 0.1264, 0.0339], ["Ge", 0.6383, 0.8893, 0.0358], ["Si", 0.8749, 0.6226, 0.0387], ["Si", 0.0381, 0.2314, 0.9968], ["Ge", 0.247, 0.0195, 0.0071], ["Si", 0.994, 0.7122, 0.9943], ["Ge", 0.2458, 0.5124, 0.0009], ["Si", 0.4613, 0.2752, 0.0065], ["Ge", 0.8154, 0.964, 0.9938], ["Si", 0.5196, 0.747, 0.0051], ["Ge", 0.716, 0.515, 0.0028], ["O", 0.49, 0.0439, 0.7811], ["P", 0.3884, 0.1443, 0.769], ["O", 0.5644, 0.6481, 0.9188], ["O", 0.4653, 0.9705, 0.861], ["P", 0.1218, 0.5586, 0.4267], ["Si", 0.4002, 0.1223, 0.9435], ["P", 0.6598, 0.1855, 0.6695], ["O", 0.2467, 0.6968, 0.6289], ["O", 0.6924, 0.4828, 0.9539], ["Si", 0.0969, 0.168, 0.4258], ["O", 0.9997, 0.2827, 0.9567], ["P", 0.5721, 0.0555, 0.8786], ["O", 0.0186, 0.3713, 0.4887], ["O", 0.3062, 0.1875, 0.7968], ["O", 0.8423, 0.5118, 0.4854], ["O", 0.7023, 0.663, 0.6465], ["P", 0.1114, 0.2593, 0.5003], ["O", 0.3382, 0.044, 0.7398], ["O", 0.7793, 0.6133, 0.9062], ["P", 0.7026, 0.7284, 0.6851], ["O", 0.8042, 0.3594, 0.8173], ["P", 0.8649, 0.1763, 0.7239], ["O", 0.9966, 0.6611, 0.8934], ["O", 0.3497, 0.8174, 0.3957], ["O", 0.0702, 0.6675, 0.6763], ["P", 0.4213, 0.8735, 0.428], ["P", 0.9176, 0.4368, 0.5109], ["P", 0.734, 0.0816, 0.5857], ["O", 0.9739, 0.2449, 0.8856], ["O", 0.92, 0.8415, 0.9854], ["O", 0.5689, 0.2818, 0.6836], ["O", 0.6251, 0.1392, 0.8531], ["O", 0.9488, 0.0752, 0.7231], ["O", 0.9473, 0.1774, 0.8167], ["P", 0.6105, 0.5268, 0.7488], ["O", 0.8669, 0.128, 0.5758], ["O", 0.5229, 0.7677, 0.4371], ["O", 0.7264, 0.2167, 0.6366], ["O", 0.0458, 0.203, 0.5343], ["P", 0.8331, 0.6323, 0.6293], ["O", 0.8805, 0.5418, 0.6604], ["O", 0.8665, 0.0486, 0.8755], ["O", 0.3883, 0.419, 0.9116], ["O", 0.8003, 0.745, 0.4873], ["Si", 0.0253, 0.3313, 0.9162], ["O", 0.9902, 0.5127, 0.4144], ["O", 0.1624, 0.3571, 0.9024], ["O", 0.5137, 0.1065, 0.9135], ["O", 0.6825, 0.5894, 0.5296], ["P", 0.4445, 0.7131, 0.9329], ["O", 0.1394, 0.2716, 0.6576], ["O", 0.9048, 0.7423, 0.6241], ["O", 0.1257, 0.6478, 0.993], ["O", 0.9682, 0.3412, 0.5898], ["O", 0.4996, 0.9781, 0.4115], ["Si", 0.4648, 0.3325, 0.7117], ["P", 0.1314, 0.933, 0.8379], ["O", 0.2332, 0.3045, 0.5061], ["P", 0.6101, 0.6623, 0.427], ["O", 0.2323, 0.2114, 0.4137], ["Si", 0.9682, 0.1348, 0.8578], ["O", 0.3363, 0.3223, 0.6909], ["O", 0.0038, 0.2735, 0.4145], ["O", 0.2563, 0.8844, 0.8564], ["O", 0.3091, 0.0197, 0.9085], ["P", 0.6563, 0.5325, 0.9163], ["O", 0.2944, 0.2293, 0.939], ["O", 0.9413, 0.4557, 0.9134], ["O", 0.8306, 0.5413, 0.5971], ["O", 0.7382, 0.9726, 0.6078], ["O", 0.494, 0.4653, 0.7263], ["O", 0.6428, 0.148, 0.3855], ["O", 0.9887, 0.3493, 0.7743], ["O", 0.6072, 0.682, 0.7092], ["O", 0.0965, 0.0536, 0.8577], ["O", 0.911, 0.3027, 0.7096], ["O", 0.5458, 0.9605, 0.7213], ["O", 0.4126, 0.825, 0.7625], ["O", 0.1351, 0.9289, 0.7991], ["O", 0.8354, 0.7232, 0.7011], ["O", 0.3808, 0.3946, 0.0032], ["O", 0.4073, 0.8034, 0.9007], ["P", 0.3853, 0.6884, 0.6173], ["O", 0.2102, 0.4387, 0.9584], ["O", 0.4962, 0.1992, 0.971], ["Si", 0.0015, 0.3936, 0.7323], ["O", 0.722, 0.7128, 0.4078], ["O", 0.7203, 0.4578, 0.738], ["O", 0.6296, 0.4459, 0.8882], ["O", 0.1318, 0.1214, 0.9904], ["O", 0.9258, 0.6294, 0.9576], ["O", 0.0993, 0.8492, 0.9218], ["O", 0.6603, 0.9517, 0.8936], ["P", 0.5543, 0.935, 0.679], ["O", 0.1574, 0.6579, 0.3975], ["Si", 0.1475, 0.6009, 0.6443], ["O", 0.5438, 0.5687, 0.4037], ["O", 0.6404, 0.141, 0.5645], ["Si", 0.9428, 0.6206, 0.693], ["O", 0.0514, 0.0402, 0.4092], ["O", 0.1264, 0.6018, 0.4637], ["O", 0.0726, 0.5479, 0.6095], ["O", 0.46, 0.2403, 0.7467], ["O", 0.8474, 0.331, 0.5301], ["O", 0.9773, 0.5132, 0.5416], ["P", 0.7397, 0.6316, 0.4965], ["O", 0.0895, 0.1622, 0.4703], ["O", 0.4149, 0.7659, 0.587], ["O", 0.3538, 0.904, 0.4602], ["O", 0.8126, 0.3558, 0.3892], ["O", 0.8024, 0.0177, 0.9476], ["O", 0.4924, 0.7996, 0.9632], ["O", 0.401, 0.3791, 0.3887], ["P", 0.0094, 0.8068, 0.8959], ["P", 0.4426, 0.9469, 0.7512], ["P", 0.203, 0.3575, 0.6804], ["Si", 0.8011, 0.9714, 0.9065], ["O", 0.8813, 0.8784, 0.3868], ["O", 0.4514, 0.5972, 0.6381], ["O", 0.6837, 0.8694, 0.677], ["O", 0.1419, 0.3768, 0.7192], ["O", 0.4512, 0.8732, 0.663], ["O", 0.3441, 0.6372, 0.9447], ["O", 0.8739, 0.8402, 0.9034], ["O", 0.6187, 0.6419, 0.9994], ["O", 0.7389, 0.1522, 0.7037], ["O", 0.5794, 0.0665, 0.664], ["P", 0.2793, 0.3681, 0.9277], ["O", 0.8133, 0.2087, 0.7636], ["O", 0.3564, 0.0148, 0.9717], ["O", 0.0367, 0.8357, 0.8549], ["O", 0.2172, 0.4895, 0.6648], ["O", 0.9675, 0.5354, 0.7274], ["P", 0.8804, 0.2832, 0.7949], ["Si", 0.9297, 0.246, 0.5588], ["P", 0.355, 0.9246, 0.8837], ["O", 0.6452, 0.5955, 0.4617], ["Si", 0.967, 0.4872, 0.5859], ["P", 0.9106, 0.5883, 0.9192], ["O", 0.2066, 0.447, 0.4182]]}, "structure_after_r2scan": {"lattice_angstrom": [[10.99, 0.0, 0.0], [0.0, 10.99, 0.0], [0.0, 0.0, 37.044]], "sites_fractional": [["Si", 0.9815, 0.9771, 0.372], ["Si", 0.2549, 0.3329, 0.3893], ["Si", 0.9586, 0.3856, 0.3887], ["Si", 0.2452, 0.7392, 0.3716], ["Si", 0.5374, 0.044, 0.3722], ["Si", 0.7373, 0.2444, 0.3643], ["Si", 0.4829, 0.4808, 0.3687], ["Si", 0.7876, 0.7704, 0.3689], ["Ge", 0.1127, 0.3698, 0.3388], ["Si", 0.3773, 0.1344, 0.3371], ["Ge", 0.1248, 0.8716, 0.3355], ["Si", 0.3725, 0.6227, 0.3346], ["Ge", 0.6186, 0.3767, 0.3302], ["Si", 0.8784, 0.1203, 0.3345], ["Ge", 0.6274, 0.8778, 0.3364], ["Si", 0.887, 0.6214, 0.3343], ["Si", 0.9999, 0.2444, 0.2974], ["Ge", 0.2553, 0.0038, 0.2987], ["Si", 0.001, 0.748, 0.2966], ["Ge", 0.2437, 0.4984, 0.2979], ["Si", 0.4937, 0.2461, 0.2958], ["Ge", 0.7514, 0.0001, 0.296], ["Si", 0.4997, 0.75, 0.2982], ["Ge", 0.7544, 0.5065, 0.2966], ["Si", 0.1236, 0.1264, 0.2596], ["Si", 0.3764, 0.3736, 0.2596], ["Si", 0.1236, 0.6264, 0.2596], ["Si", 0.3764, 0.8736, 0.2596], ["Si", 0.6236, 0.1264, 0.2596], ["Si", 0.8764, 0.3736, 0.2596], ["Si", 0.6236, 0.6264, 0.2596], ["Si", 0.8764, 0.8736, 0.2596], ["Si", 0.9986, 0.0014, 0.2233], ["Si", 0.2514, 0.2486, 0.2233], ["Si", 0.9986, 0.5014, 0.2233], ["Si", 0.2514, 0.7486, 0.2233], ["Si", 0.4986, 0.0014, 0.2233], ["Si", 0.7514, 0.2486, 0.2233], ["Si", 0.4986, 0.5014, 0.2233], ["Si", 0.7514, 0.7486, 0.2233], ["Ge", 0.1236, 0.3736, 0.1862], ["Si", 0.3764, 0.1264, 0.1862], ["Ge", 0.1236, 0.8736, 0.1862], ["Si", 0.3764, 0.6264, 0.1862], ["Ge", 0.6236, 0.3736, 0.1862], ["Si", 0.8764, 0.1264, 0.1862], ["Ge", 0.6236, 0.8736, 0.1862], ["Si", 0.8764, 0.6264, 0.1862], ["Si", 0.9986, 0.2486, 0.1483], ["Ge", 0.2514, 0.0014, 0.1483], ["Si", 0.9986, 0.7486, 0.1483], ["Ge", 0.2514, 0.5014, 0.1483], ["Si", 0.4986, 0.2486, 0.1483], ["Ge", 0.7514, 0.0014, 0.1483], ["Si", 0.4986, 0.7486, 0.1483], ["Ge", 0.7514, 0.5014, 0.1483], ["Si", 0.1236, 0.1264, 0.1113], ["Si", 0.3764, 0.3736, 0.1113], ["Si", 0.1236, 0.6264, 0.1113], ["Si", 0.3764, 0.8736, 0.1113], ["Si", 0.6236, 0.1264, 0.1113], ["Si", 0.8764, 0.3736, 0.1113], ["Si", 0.6236, 0.6264, 0.1113], ["Si", 0.8764, 0.8736, 0.1113], ["Si", 0.0057, 0.9977, 0.0741], ["Si", 0.2421, 0.2596, 0.0769], ["Si", 0.9967, 0.4989, 0.0753], ["Si", 0.2552, 0.7492, 0.0754], ["Si", 0.5014, 0.0061, 0.0742], ["Si", 0.7561, 0.2426, 0.0729], ["Si", 0.5011, 0.5002, 0.0742], ["Si", 0.7467, 0.753, 0.0743], ["Ge", 0.1221, 0.3814, 0.0361], ["Si", 0.3802, 0.1492, 0.0439], ["Ge", 0.1359, 0.8727, 0.0368], ["Si", 0.3754, 0.6278, 0.0379], ["Ge", 0.6307, 0.3719, 0.0373], ["Si", 0.8873, 0.1193, 0.0345], ["Ge", 0.6299, 0.8866, 0.0339], ["Si", 0.8781, 0.6286, 0.0401], ["Si", 0.0306, 0.2262, 0.9999], ["Ge", 0.2515, 0.0364, 0.0061], ["Si", 0.0131, 0.7356, 0.0038], ["Ge", 0.2421, 0.517, 0.9958], ["Si", 0.4702, 0.2907, 0.0039], ["Ge", 0.8092, 0.9542, 0.9945], ["Si", 0.5192, 0.7375, 0.0033], ["Ge", 0.7305, 0.5291, 0.9993], ["O", 0.4182, 0.9913, 0.7787], ["P", 0.3372, 0.0937, 0.7579], ["O", 0.5212, 0.6088, 0.9198], ["O", 0.4207, 0.921, 0.8657], ["P", 0.1193, 0.5547, 0.4255], ["Si", 0.4039, 0.1368, 0.9449], ["P", 0.6315, 0.1395, 0.6726], ["O", 0.2236, 0.6845, 0.6371], ["O", 0.6505, 0.4541, 0.9571], ["Si", 0.0937, 0.164, 0.4252], ["O", 0.9675, 0.2731, 0.962], ["P", 0.5287, 0.0118, 0.8779], ["O", 0.0067, 0.3526, 0.4899], ["O", 0.245, 0.1624, 0.7766], ["O", 0.8457, 0.5071, 0.4844], ["O", 0.684, 0.6224, 0.6445], ["P", 0.0862, 0.2324, 0.5036], ["O", 0.2965, 0.9858, 0.7297], ["O", 0.7291, 0.5594, 0.9025], ["P", 0.6739, 0.6758, 0.6844], ["O", 0.7738, 0.3225, 0.8114], ["P", 0.8357, 0.1239, 0.725], ["O", 0.944, 0.6168, 0.8934], ["O", 0.3408, 0.8221, 0.3963], ["O", 0.0445, 0.6271, 0.6805], ["P", 0.4224, 0.8702, 0.4277], ["P", 0.9115, 0.4285, 0.5114], ["P", 0.68, 0.0993, 0.5929], ["O", 0.945, 0.1842, 0.895], ["O", 0.915, 0.8334, 0.9846], ["O", 0.5347, 0.2396, 0.6763], ["O", 0.5782, 0.0755, 0.8471], ["O", 0.8899, 0.0088, 0.7154], ["O", 0.9271, 0.1511, 0.8229], ["P", 0.5818, 0.4625, 0.7458], ["O", 0.813, 0.1322, 0.5766], ["O", 0.527, 0.7639, 0.4308], ["O", 0.7142, 0.1558, 0.6413], ["O", 0.9948, 0.1694, 0.5306], ["P", 0.8189, 0.6012, 0.629], ["O", 0.8628, 0.5038, 0.6586], ["O", 0.8233, 0.0067, 0.8736], ["O", 0.3199, 0.4367, 0.901], ["O", 0.8247, 0.7398, 0.4761], ["Si", 0.9874, 0.2957, 0.9196], ["O", 0.9891, 0.5089, 0.4124], ["O", 0.1214, 0.3223, 0.904], ["O", 0.4733, 0.0888, 0.9085], ["O", 0.7069, 0.6195, 0.5279], ["P", 0.411, 0.6805, 0.9359], ["O", 0.0991, 0.2602, 0.6534], ["O", 0.8868, 0.7143, 0.6269], ["O", 0.1068, 0.6362, 0.9881], ["O", 0.9612, 0.3209, 0.5871], ["O", 0.4949, 0.9786, 0.411], ["Si", 0.4318, 0.2798, 0.7066], ["P", 0.0904, 0.883, 0.8396], ["O", 0.2035, 0.2674, 0.5177], ["P", 0.6128, 0.6548, 0.4253], ["O", 0.229, 0.2094, 0.4132], ["Si", 0.937, 0.09, 0.8629], ["O", 0.3037, 0.2745, 0.6858], ["O", 0.002, 0.2697, 0.413], ["O", 0.217, 0.8339, 0.8557], ["O", 0.2514, 0.9624, 0.9118], ["P", 0.6097, 0.489, 0.919], ["O", 0.2972, 0.2318, 0.9337], ["O", 0.8951, 0.4076, 0.9086], ["O", 0.8235, 0.518, 0.5952], ["O", 0.6716, 0.9693, 0.5998], ["O", 0.4582, 0.4074, 0.7256], ["O", 0.6421, 0.1452, 0.384], ["O", 0.9724, 0.3021, 0.7751], ["O", 0.5753, 0.6225, 0.7056], ["O", 0.06, 0.0044, 0.8599], ["O", 0.8979, 0.2435, 0.7113], ["O", 0.5091, 0.8952, 0.7239], ["O", 0.3501, 0.768, 0.7582], ["O", 0.0909, 0.8858, 0.8006], ["O", 0.8036, 0.6718, 0.7022], ["O", 0.3864, 0.4048, 0.9949], ["O", 0.3549, 0.7483, 0.9021], ["P", 0.356, 0.6951, 0.62], ["O", 0.1852, 0.4158, 0.9587], ["O", 0.506, 0.2101, 0.968], ["Si", 0.9806, 0.344, 0.733], ["O", 0.7243, 0.6985, 0.4045], ["O", 0.6856, 0.3951, 0.7303], ["O", 0.5702, 0.3936, 0.8949], ["O", 0.1326, 0.1286, 0.9874], ["O", 0.8691, 0.573, 0.9571], ["O", 0.0581, 0.7997, 0.9213], ["O", 0.6191, 0.921, 0.8978], ["P", 0.5245, 0.8842, 0.6816], ["O", 0.1531, 0.6575, 0.397], ["Si", 0.1313, 0.5771, 0.648], ["O", 0.5461, 0.5545, 0.4044], ["O", 0.5909, 0.1886, 0.5809], ["Si", 0.9161, 0.5741, 0.6943], ["O", 0.0513, 0.0373, 0.4071], ["O", 0.1224, 0.5934, 0.4628], ["O", 0.064, 0.5268, 0.6113], ["O", 0.4343, 0.1683, 0.7361], ["O", 0.828, 0.3329, 0.5303], ["O", 0.9767, 0.5012, 0.5419], ["P", 0.7583, 0.6391, 0.4923], ["O", 0.0814, 0.1508, 0.4692], ["O", 0.3613, 0.7818, 0.5907], ["O", 0.3646, 0.8926, 0.462], ["O", 0.813, 0.3538, 0.3867], ["O", 0.777, 0.9927, 0.9474], ["O", 0.4641, 0.7788, 0.9617], ["O", 0.3979, 0.3723, 0.3858], ["P", 0.963, 0.7602, 0.8969], ["P", 0.3875, 0.889, 0.7486], ["P", 0.1745, 0.3291, 0.6782], ["Si", 0.7637, 0.937, 0.9077], ["O", 0.8797, 0.8749, 0.3851], ["O", 0.4342, 0.5963, 0.6321], ["O", 0.6518, 0.8182, 0.6778], ["O", 0.1194, 0.3406, 0.7178], ["O", 0.4196, 0.833, 0.6631], ["O", 0.3168, 0.6086, 0.954], ["O", 0.8296, 0.8022, 0.9042], ["O", 0.6331, 0.6545, 0.9914], ["O", 0.6977, 0.1356, 0.7096], ["O", 0.5547, 0.0186, 0.6699], ["P", 0.2434, 0.3617, 0.924], ["O", 0.8095, 0.1464, 0.7664], ["O", 0.3555, 0.0246, 0.969], ["O", 0.9917, 0.7892, 0.8554], ["O", 0.2048, 0.4627, 0.6663], ["O", 0.9326, 0.4812, 0.7272], ["P", 0.8626, 0.2401, 0.7963], ["Si", 0.8959, 0.2317, 0.5583], ["P", 0.305, 0.8755, 0.8873], ["O", 0.6488, 0.5986, 0.4614], ["Si", 0.963, 0.4674, 0.5857], ["P", 0.8591, 0.538, 0.9185], ["O", 0.2072, 0.4468, 0.4159]]}, "definitions": "The barrier for holes is the channel's valence edge less the insulator's, and that for electrons is the insulator's conduction edge less the channel's. By our own rule, the glass's valence edge passes over one filled level for every 20 anions, which in oxides usually puts it 0.2 to 0.7 eV under the highest, and with nitrogen can put it further. Its conduction edge passes over up to as many empty levels that are spread over fewer than ten atoms.", "notes_on_the_results": {"why_null": "Most of this design's stacks have no gap, so charge can cross their interfaces and pin the line-up. The mean barriers are left null, as are those of each stack with no gap."}, "run_times": ["r²SCAN and HSE06 on the channel's crystal in our DFT code (8 atoms): 120 s on 16 vCPUs (Intel Xeon).", "melt, quench and vibrations of the glass with PET-MAD, 6 runs (114 atoms): 2,326 to 2,442 s each on 4 vCPUs (AMD EPYC).", "r²SCAN relaxation of the glass in our DFT code, 5 runs (114 atoms): 423 to 877 s each on 16 vCPUs (AMD EPYC, Intel Xeon).", "levels of the glass in our DFT code, once with HSE06 and twice with dielectric-dependent PBE0, 5 runs (114 atoms): 280 to 1,039 s each on 16 vCPUs (AMD EPYC, Intel Xeon).", "r²SCAN relaxation of the glass in our DFT code, with no result: 3,830 s on 16 vCPUs (AMD EPYC).", "melt and quench of the insulator on the channel with PET-MAD, 10 runs (228 atoms): 974 to 1,493 s each on 16 vCPUs (AMD EPYC).", "r²SCAN relaxation of the stack in our DFT code, 10 runs (228 atoms): 219 to 529 s each on 16 vCPUs (Intel Xeon)."]}